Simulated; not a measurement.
{"formula": "Mn5As", "space_group": "Cmmm", "property": "electric field gradients and quadrupole couplings", "method": {"name": "r²SCAN", "program": "dft", "known_error": "In our tests on 74 crystals, none a known magnet or with a U, 83 quadrupole couplings lay typically 10% from the measured ones, but small ones can be far off, and in four salts with nearly degenerate d orbitals Fe's Mössbauer splittings were mostly 1.6 to 3 times too large."}, "notes": ["The gradients are for atoms at rest. Vzz is the tensor's principal value of largest size. A coupling is the size of eQVzz/h, for the isotope's tabulated quadrupole moment Q (Stone, IAEA, INDC(NDS)-0833, 2021). A site's number counts its element's sites in the structure's order.", "The remaining notes are on the crystal's structure and ground state.", "A non-collinear magnetic order, of which none was calculated, may be lower.", "r²SCAN can give a metal moments that are too large, or that the real one lacks, and can choose the wrong order.", "r²SCAN's large moments on Mn made several metals' volumes over 5% too large in our tests."], "caution": "Some of these results are doubtful; see the notes after them.", "structure": {"cell": {"a": 3.931, "b": 11.192, "c": 3.921}, "sites": [["Mn", "2a", 0, 0, 0], ["Mn", "4i", 0, 0.3331, 0], ["Mn", "4j", 0, 0.1681, 0.5], ["As", "2c", 0.5, 0, 0.5]], "relaxed_in": "r²SCAN", "starting_structure": "a calculated one from the Alexandria database"}, "values": {"sites": {"Mn1": {"Vzz_1e21_V_per_m2": -6.63, "asymmetry": 0.08, "isotope": "55Mn", "quadrupole_coupling_size_MHz": 52.9, "highest_NQR_line_MHz": 15.9}, "Mn2": {"Vzz_1e21_V_per_m2": -3.59, "asymmetry": 0.46, "isotope": "55Mn", "quadrupole_coupling_size_MHz": 28.6, "highest_NQR_line_MHz": 8.26}, "Mn3": {"Vzz_1e21_V_per_m2": -3.78, "asymmetry": 0.26, "isotope": "55Mn", "quadrupole_coupling_size_MHz": 30.1, "highest_NQR_line_MHz": 8.93}, "As": {"Vzz_1e21_V_per_m2": 1.14, "asymmetry": 0.85, "Vzz_axis": "along b", "isotope": "75As", "quadrupole_coupling_size_MHz": 8.61, "highest_NQR_line_MHz": 4.8}}}, "ground_state": {"method": "r²SCAN", "program": "dft", "energy_above_hull_meV_per_atom": 80, "magnetic_order": "ferrimagnetic", "kind_of_order_is_decided_in_this_method": false}, "notes_on_the_results": {"notes": ["By Löwdin's projections, As's p orbital along the axis of Vzz holds 1.40 electrons, and the two across it 1.42 each on average. These counts move charge from anions to cations, so they compare only between sites with like neighbours, and to about 0.03 electron. In our tests an imbalance of under 0.2 electron followed the gradient poorly.", "At Mn1, Mn2 and Mn3, a coarser mesh of k-points may change the gradient by up to a quarter, or by 0.04 × 10²¹ V/m² where it is small.", "The gradients are those of the magnetic state, whose order, uneven filling of the orbitals or slight distortion can give a site a gradient or an asymmetry that the structure's symmetry forbids. Where it makes a site's atoms differ, the largest is given. Vzz runs from −3.59 to +2.29 at Mn2 and from −3.78 to +2.38 at Mn3. An NQR line leaves out the hyperfine field of that order, which would split it.", "Where the asymmetry is near 1, Vzz's sign and axis say little.", "The remaining notes are on the crystal's structure and ground state.", "The magnetic order is undecided, since most of the net moment is that of Mn spins, alone or in chains or layers, on which the other spins' couplings largely cancel, and no order was obtained that differs only in that these alternate.", "In its magnetic order, a distortion shifts atoms by up to 0.07 Å, which is averaged out in the structure that is given."]}, "run_times": {"this_property": ["r²SCAN single point with electric field gradients, 2 runs (6 atoms, spin-polarised): 1.9 min (2,112 k-points) and 3.4 min (4,500 k-points) on 16 vCPUs (Intel Xeon).", "r²SCAN single point (6 atoms, 972 k-points, spin-polarised): 3.6 min on 4 vCPUs (Intel Xeon).", "Together these used 98 vCPU-minutes."]}}